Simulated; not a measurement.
{"formula": "CaNiIrGe2", "space_group": "I-4m2", "property": "Bader charges", "method": {"name": "r²SCAN, with Bader's analysis of the density", "program": "our DFT code", "known_error": "In our tests on over 100 crystals, our DFT code's and VASP's mean charges of an element differed by 0.01 e in the median, and by about 0.3 e at most, in perchlorates, where our DFT code's match a calculation with all the electrons."}, "notes": ["A Bader charge is not an oxidation state: in a salt it's usually smaller, and in an alloy it also counts how the atoms share the space.", "Our own script averages the atoms' charges, and gives any maximum of the density on a bond between two like atoms of a non-metal or metalloid to those atoms.", "Electrons between the atoms, as in an electride, count as an atom's unless the density has a maximum there.", "The values leave out spin–orbit coupling."], "caution": "The crystal's structure or ground state is in some doubt; see the notes after the results.", "values": {"mean_charges_e": {"Ca": 1.42, "Ni": -0.09, "Ir": -1.04, "Ge": -0.14}, "mean_basin_volumes_Å3": {"Ca": 13.2, "Ni": 13.9, "Ir": 22.5, "Ge": 18.2}}, "structure": {"cell": {"a": 4.061, "c": 10.439}, "sites": [["Ca", "2a", 0, 0, 0], ["Ni", "2c", 0, 0.5, 0.25], ["Ir", "2d", 0, 0.5, 0.75], ["Ge", "4e", 0, 0, 0.3752]], "relaxed_in": "r²SCAN", "starting_structure": "a calculated one from the Open Quantum Materials Database"}, "ground_state": {"method": "r²SCAN", "program": "our DFT code", "energy_above_hull_meV_per_atom": 28, "magnetic_order": "ferromagnetic"}, "notes_on_the_results": {"notes": ["The remaining notes are on the crystal's structure and ground state.", "DFT often gives a metal weak moments that the real one lacks, so this one's may not be real."]}, "run_times": {"this_property": ["Our DFT code, r²SCAN single point with Bader charges (5 atoms, 1,152 k-points, spin-polarised): 68 s on 4 vCPUs (AMD EPYC)."]}}